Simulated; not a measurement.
{"formula": "RbNbB2O6", "space_group": "Pmn2_1", "property": "Seebeck coefficient against doping and temperature", "of": {"carriers": "holes"}, "method": {"name": "Boltzmann equation at a constant relaxation time, on r²SCAN's bands with spin–orbit coupling", "program": "The DFT code and BoltzTraP2 26.3.1", "known_error": "In our only tests with gaps over 1 eV in r²SCAN, on three oxides and TiCoSb, whose gaps reach 2.2 eV, it fell short of all 14 measured coefficients, typically by a third. Our checks add no k-points between the lines that a note describes, so a value can occasionally be off by several times what they show, above all where many bands cross near an edge, as in a supercell."}, "notes": ["Each mass is that of one parabolic band with as many holes and the same conductivity or Seebeck coefficient.", "The values without an axis are for grains of all orientations side by side.", "While one sign of carrier conducts, the coefficient depends on how the relaxation time changes with energy, and not on its length. The second set of values has scattering in proportion to the density of states, which in doped crystals missed measurements by more, nearly always falling short, and sometimes had the wrong sign.", "Doping only moves the Fermi level in the static crystal's bands, which is crude at 10²¹ per cm³. Phonon drag and polarons are left out, and whether the crystal can be so doped or so heated isn't calculated.", "The remaining notes are on the crystal's structure and ground state.", "In a wide-gap oxide of Ti, V, Nb, Ta, Mo or W, the gap in r²SCAN is typically 0 to 15% below the measured edge of absorption, by our tests."], "caution": "Some of these results are doubtful; see the notes after them.", "structure": {"cell": {"a": 7.482, "b": 3.971, "c": 9.471}, "sites": [["Rb", "2a", 0, 0.0467, 0], ["Nb", "2a", 0, 0.3229, 0.3962], ["B", "4b", 0.1652, 0.5172, 0.6837], ["O", "2a", 0, 0.5483, 0.7515], ["O", "2a", 0, 0.8714, 0.3972], ["O", "4b", 0.1811, 0.3862, 0.5525], ["O", "4b", 0.1906, 0.368, 0.2555]], "relaxed_in": "r²SCAN", "starting_structure": "a calculated one from the Materials Cloud three-dimensional crystals database, as copied in the data set Massive Atomic Diversity"}, "values": {"net_doping_per_cm3": [1e+18, 1e+19, 1e+20, 1e+21], "seebeck_coefficient_microvolt_per_K": {"300 K": [711, 512, 314, 121], "600 K": [769, 570, 372, 174], "900 K": [802, 603, 405, 207]}, "seebeck_coefficient_with_scattering_by_density_of_states_microvolt_per_K": {"300 K": [684, 486, 292, 109], "600 K": [745, 547, 349, 150], "900 K": [774, 576, 377, 177]}, "seebeck_coefficient_by_axis_microvolt_per_K": {"a": {"300 K": [711, 513, 315, 122], "600 K": [768, 569, 371, 172], "900 K": [798, 600, 401, 202]}, "b": {"300 K": [709, 510, 312, 119], "600 K": [767, 568, 370, 172], "900 K": [802, 604, 405, 208]}, "c": {"300 K": [712, 514, 316, 123], "600 K": [772, 573, 375, 177], "900 K": [804, 605, 407, 208]}}, "conductivity_over_relaxation_time_1e18_per_ohm_m_s": {"300 K": [0.012, 0.12, 1.2, 12], "600 K": [0.011, 0.11, 1.1, 10], "900 K": [0.0093, 0.093, 0.93, 8.8]}, "conductivity_over_relaxation_time_by_axis_1e18_per_ohm_m_s": {"a": {"300 K": [0.0087, 0.087, 0.87, 8.6], "600 K": [0.008, 0.08, 0.79, 7.6], "900 K": [0.0067, 0.067, 0.67, 6.3]}, "b": {"300 K": [0.013, 0.13, 1.3, 13], "600 K": [0.012, 0.12, 1.2, 11], "900 K": [0.01, 0.1, 1.0, 9.6]}, "c": {"300 K": [0.014, 0.14, 1.4, 14], "600 K": [0.013, 0.13, 1.3, 12], "900 K": [0.011, 0.11, 1.1, 10]}}, "fermi_level_below_the_valence_band_top_eV": {"300 K": [-0.15, -0.09, -0.03, 0.06], "600 K": [-0.35, -0.23, -0.11, 0.03], "900 K": [-0.57, -0.39, -0.21, -0.01]}, "conductivity_mass_in_electron_masses": {"300 K": [2.4, 2.4, 2.4, 2.4], "600 K": [2.6, 2.6, 2.6, 2.7], "900 K": [3.0, 3.0, 3.0, 3.2]}, "seebeck_mass_in_electron_masses": {"300 K": [5.4, 5.4, 5.3, 4.6], "600 K": [4.2, 4.2, 4.2, 3.8], "900 K": [3.6, 3.6, 3.6, 3.4]}, "highest_power_factor_over_relaxation_time_1e10_W_per_m_K2_s": {"300 K": 19, "600 K": 32, "900 K": 37}, "doping_at_that_power_factor_per_cm3": {"300 K": 6e+20, "600 K": 1e+21, "900 K": 1e+21}, "seebeck_coefficient_at_that_power_factor_microvolt_per_K": {"300 K": 168, "600 K": 178, "900 K": 207}, "gap_of_these_bands_eV": 3.82}, "ground_state": {"method": "r²SCAN", "program": "dft", "energy_above_hull_meV_per_atom": 0, "magnetic_order": "none"}, "notes_on_the_results": {"notes": ["The bands have a gap of 3.82 eV, against a gap of 3.82 eV without spin–orbit coupling.", "Within 0.3 eV of their top, the valence bands have maxima at the zone-boundary point k = (0, 0.5, 0) (one valley), at the zone-boundary point k = (0.5, 0.5, 0.5) (one valley, 0.02 eV lower), at the zone-boundary point k = (0, 0.5, 0) (one valley, 0.03 eV lower), at the zone-boundary point k = (0, 0.5, 0) (one valley, 0.23 eV lower) and further off at other points. Here k is in the reciprocal axes of the conventional cell. Valleys with a barrier of under 15 meV between them count as one. Where two bands cross, the interpolation can make the crossing look like a valley.", "The sums count the calculated bands' states within 1.2 eV of the band edges, with BoltzTraP2's limit on the Fermi function's argument (fd._FD_XMAX) set to 60. For the second set, our script finds the mean squared velocity at each energy in bins of 0.005 meV, on up to eight randomly shifted k-meshes.", "BoltzTraP2 interpolated the bands from 468 k-points that symmetry leaves distinct, and misses further points near the edges by about 1 meV. The crystal's lattice planes lie up to 9.5 Å apart, so each k-point near a band edge was put on a line of 12 across the zone, at right angles to those planes. As a check, the sums were repeated with lines of half as many, and with a Fourier series that is smoother from one line to the next, each time with other random shifts. That changes the given tables of Seebeck coefficients and conductivities by 3% or less, with a coefficient's size taken as at least 86 μV/K and at most 500.", "The highest power factor is sought among the dopings of 10¹⁷ to 10²¹ per cm³ that give the coefficient the carriers' own sign, and leave the Fermi level within 0.5 eV of the gap. At 900 K it is still rising at one of those limits."]}, "run_times": {"this_property": ["r²SCAN+SOC single point with band energies, 3 runs (20 atoms, 36 k-points): from 18 s (bands at 19 k-points) to 78 s (bands at 147 k-points) on 16 vCPUs, summing to 2.1 min.", "r²SCAN+SOC single point with band energies, 2 runs (20 atoms, 36 k-points, bands at 156 k-points): 2.5 to 2.6 min each on 16 vCPUs (Intel Xeon).", "BoltzTraP2, band interpolation and Boltzmann transport, 3 runs (20 atoms, 36 bands): from 41 s (279 irreducible k-points) to 46 s (468 irreducible k-points) on 4 vCPUs (AMD EPYC), summing to 2.2 min.", "BoltzTraP2, band interpolation and search for valleys (20 atoms, 36 bands, 162 irreducible k-points): 3 s on 4 vCPUs (AMD EPYC).", "Together these used 2.1 vCPU-hours."]}}